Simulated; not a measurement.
{"formula": "Ni2Pt2SnSi", "space_group": "P4mm", "property": "band gap", "method": {"name": "HSE06, without phonons or spin–orbit coupling", "program": "dft", "known_error": "In our tests HSE06 closed several narrow gaps, of up to 0.3 eV, and an optical one of 0.75 eV. A zero can also be false where the real crystal has a lower symmetry."}, "values": {"band_gap_eV": 0.0, "band_gap_with_spin_orbit_eV": null}, "structure": {"cell": {"a": 3.647, "c": 6.473}, "sites": [["Ni", "2c", 0.5, 0, 0], ["Pt", "1a", 0, 0, 0.3092], ["Pt", "1b", 0.5, 0.5, 0.5718], ["Sn", "1a", 0, 0, 0.7212], ["Si", "1b", 0.5, 0.5, 0.2134]], "relaxed_in": "r²SCAN", "starting_structure": "a calculated one from the Open Quantum Materials Database"}, "ground_state": {"method": "r²SCAN", "program": "dft", "energy_above_hull_meV_per_atom": 118, "band_gap_eV": 0.0, "band_gap_with_spin_orbit_eV": 0.0, "magnetic_order": "none"}, "notes_on_the_results": {"notes": ["HSE06 with spin–orbit coupling wasn't run, since so plain a metal would have no gap with it either."]}, "run_times": {"this_property": ["HSE06 single point with band energies (6 atoms, 216 k-points, bands at 6 k-points): 23 s on 16 vCPUs (AMD EPYC)."]}}